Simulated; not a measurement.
{"formula": "YBi2O4I", "space_group": "P4/mmm", "property": "orbital make-up of the electronic states", "method": {"name": "r²SCAN, with Löwdin's projections of the states", "program": "our DFT code", "known_error": "In our tests on 61 crystals, our DFT code and VASP agreed within 0.05 eV on a centre and 1 point on a share nine times in ten, but another choice of orbitals often changes a share by 10 to 60% of itself, and typically moves a centre by 0.1 eV, or by 0.3 for an early metal's d and 0.7 for a metal's p."}, "notes": ["Our DFT code projects the states on free atoms' orbitals, made orthogonal by Löwdin's method, and our own script averages over energy, so counts and shares are approximate.", "A shell's centre is the mean energy of the middle 80% of its filled states, over all its element's atoms, and its marks are the means around their 10% and 90% points. Its count includes its share of the bonds, so a formally empty shell has one too.", "What a shell has below the lowest energy that is counted, as in the 2s bands of N, O and F, is left out, so its count can be short.", "Energies are from the valence-band top, and states are counted down to −12 eV, or −17 for Bi 6s. A shell may have gaps between its marks, so its centre is a mean and needn't be a level. Weight in a distant band can pull a mark far out, and the centre too.", "The shares of the highest filled and the lowest empty state are means over any states that are degenerate with them. Those within 0.3 eV can differ, since a flatter band nearby can outweigh that state.", "The rest of the states lies in shells that aren't named, such as most elements' outer s, or in no orbital, as between the atoms. Most metals' empty p shells aren't projected on, so their neighbours' counts and shares take in part of that weight.", "The d shell of Y is wide enough to take in part of the neighbours' states, so its weight in the filled states can be too high.", "These states are calculated without spin–orbit coupling, which would split Bi 6p and I 5p.", "The remaining notes are on the crystal's structure and ground state.", "The gap in r²SCAN is typically 20 to 30% too narrow, by our tests.", "With spin–orbit coupling a gap in r²SCAN is usually too narrow, so it needn't be nearer the real one than the gap without."], "structure": {"cell": {"a": 3.91, "c": 9.681}, "sites": [["Y", "1a", 0, 0, 0], ["Bi", "2h", 0.5, 0.5, 0.2545], ["O", "4i", 0, 0.5, 0.1418], ["I", "1b", 0, 0, 0.5]], "relaxed_in": "r²SCAN", "starting_structure": "a measured one from the Crystallography Open Database"}, "values": {"filled_shells": {"Y 4d": {"electrons_per_atom": 1.1, "centre_eV": -3.3, "lower_mark_eV": -5.2, "upper_mark_eV": -1.5}, "Bi 6s": {"electrons_per_atom": 1.7, "centre_eV": -8.68, "lower_mark_eV": -10.4, "upper_mark_eV": -1.6}, "Bi 6p": {"electrons_per_atom": 1.5, "centre_eV": -3.75, "lower_mark_eV": -5.1, "upper_mark_eV": -1.7}, "O 2p": {"electrons_per_atom": 5.0, "centre_eV": -2.74, "lower_mark_eV": -5.1, "upper_mark_eV": -1.2}, "I 5p": {"electrons_per_atom": 5.5, "centre_eV": -1.5, "lower_mark_eV": -3.5, "upper_mark_eV": -0.4}}, "shares_within_0.3_eV_of_the_valence_band_top_percent": {"I 5p": 78, "O 2p": 15, "Bi 6s": 4, "Bi 6p": 1, "the rest": 1}, "shares_within_0.3_eV_of_the_conduction_band_bottom_percent": {"Bi 6p": 75, "I 5p": 3, "O 2p": 3, "Y 4d": 2, "Bi 6s": 2, "the rest": 16}, "shares_of_the_highest_filled_state_percent": {"I 5p": 99, "the rest": 1}, "shares_of_the_lowest_empty_state_percent": {"Bi 6p": 78, "Y 4d": 2, "Bi 6s": 2, "O 2p": 1, "the rest": 17}}, "ground_state": {"method": "r²SCAN", "program": "our DFT code", "energy_above_hull_meV_per_atom": 0, "magnetic_order": "none"}, "run_times": {"this_property": ["Our DFT code, r²SCAN single point with density of states (8 atoms, 147 k-points, 1,176-point k-mesh for the density of states): 7 s on 16 vCPUs (AMD EPYC)."]}}